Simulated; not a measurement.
{"formula": "SrRuO3", "space_group": "I4/mcm", "property": "core-level shift in X-ray photoemission", "of": {"line": "O 1s", "reference": "IrO₂, in space group 136"}, "method": {"name": "r²SCAN without spin–orbit coupling, with a core electron lifted to the Fermi level on one atom in a supercell of 40 atoms, and the valence electrons relaxed (ΔSCF). Our own script subtracts the reference crystal's result", "program": "VASP 6.6.1", "known_error": "Our only tests on magnets were ten lines of Fe, Co, Ni, NiO, Co₃Sn₂S₂, CuBi₂O₄ and VN (to which r²SCAN gives moments), of which divalent Cu's lay 1.5 eV below the measured one, and the others from 0.7 below to 0.4 above, while in ionic oxides without moments most lines were about 1 eV too high."}, "notes": ["The spins were started in the crystal's ferromagnetic order. The reference, IrO₂, is calculated with no moments allowed, so any shift includes what the moments themselves do.", "The sites of O are numbered as the structure lists them, and a value without a site is the mean over its atoms.", "A positive shift is a higher binding energy than the reference's. The initial-state part is from the level's depth in the ground state, and the screening part is positive where the hole is screened less well than in the reference. Satellites, vibrations and surfaces are left out.", "The level's depth is from the crystal's own cell, and the screening part from two runs of the supercell with the same settings, with the hole and without. There the hole's atom is a species of its own, and the others may have softer PAW files.", "The reference was calculated at its measured structure.", "The remaining notes are on the crystal's structure and ground state.", "A real form can lie above another if it is made at high pressure or temperature. DFT can also misrank two forms, as r²SCAN puts rutile above anatase, and hcp Co above bcc.", "Without a U, r²SCAN can turn an insulating oxide or halide with moments into a metal.", "r²SCAN can give a metal moments that are too large, or that the real one lacks, and can choose the wrong order."], "caution": "Some of these results are doubtful; see the notes after them.", "values": {"binding_energy_from_the_fermi_level_eV": 529.31, "binding_energy_shift_eV": -0.69, "initial_state_part_eV": -0.99, "screening_part_eV": 0.3, "binding_energy_from_the_fermi_level_by_site_eV": {"O1": 529.33, "O2": 529.31}, "binding_energy_shift_by_site_eV": {"O1": -0.67, "O2": -0.69}, "initial_state_part_by_site_eV": {"O1": -0.98, "O2": -0.99}, "screening_part_by_site_eV": {"O1": 0.31, "O2": 0.3}, "counted_from": "the Fermi level", "reference_counted_from": "the Fermi level"}, "structure": {"cell": {"a": 5.519, "c": 7.965}, "sites": [["Sr", "4b", 0, 0.5, 0.25], ["Ru", "4c", 0, 0, 0], ["O", "4a", 0, 0, 0.25], ["O", "8h", 0.2059, 0.7059, 0]], "relaxed_in": "r²SCAN", "starting_structure": "a calculated one from the Materials Project"}, "ground_state": {"method": "r²SCAN", "program": "our DFT code", "energy_above_hull_meV_per_atom": 6, "magnetic_order": "ferromagnetic"}, "notes_on_the_results": {"notes": ["A magnetic oxide or halide that has no gap here may be a false metal, whose orbitals can rearrange throughout the supercell once the hole lowers the symmetry, and so make the hole too cheap. A cell of 10 atoms gives the same cost within 0.1 eV, which shows no sign of such a rearrangement. It doesn't tell whether the real crystal has a gap.", "The remaining notes are on the crystal's structure and ground state.", "The crystal lies 6 meV per atom above another structure of this formula, one from the Materials Project in space group Pnma.", "The Ru ions lie on a symmetry axis and, by a rough count from the net moment, may have their d level partly filled, and no run started from a Jahn–Teller distortion that alternates from ion to ion. So r²SCAN could have missed a gap that needs such a distortion, or an order of the orbitals or charges.", "The ground state leaves out spin–orbit coupling, which is strong on Ru, and can change or remove the moments, and with them the order and any gap."]}, "run_times": {"this_property": ["VASP, r²SCAN ground state with its core levels, 2 runs: 61 s (6 atoms, 1,408 k-points) and 73 s (10 atoms, 9×9×9 k-mesh, spin-polarised) on 16 vCPUs (AMD EPYC).", "VASP, r²SCAN ΔSCF core-level binding energy from a ground state and a core-hole run, 5 runs: from 1.8 min (10 atoms, 200 k-points, spin-polarised) to 16 min (40 atoms, 48 k-points, spin-polarised) on 16 vCPUs, summing to 43 min.", "Together these used 12 vCPU-hours.", "Its runs, timed or not, include those on its reference."]}}